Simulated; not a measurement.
{"formula": "LaS2", "space_group": "P2_1/c", "property": "Seebeck coefficient against doping and temperature", "of": {"carriers": "electrons"}, "method": {"name": "Boltzmann equation at a constant relaxation time, on r²SCAN's bands with spin–orbit coupling", "program": "The DFT code and BoltzTraP2 26.3.1", "known_error": "In our tests on 18 doped crystals with gaps under 1 eV in r²SCAN, it missed 76 measured coefficients by 24 μV/K in the median, and nine in ten by under 100. Our checks add no k-points between the lines that a note describes, so a value can occasionally be off by several times what they show, above all where many bands cross near an edge, as in a supercell."}, "notes": ["Each mass is that of one parabolic band with as many electrons and the same conductivity or Seebeck coefficient. Those are of the electrons alone, and count the undoped crystal's own among them.", "The values without an axis are for grains of all orientations side by side. In so low a symmetry the axes are the conductivity's principal ones, which are found anew at each doping and temperature.", "While one sign of carrier conducts, the coefficient depends on how the relaxation time changes with energy, and not on its length. The second set of values has scattering in proportion to the density of states, which in doped crystals missed measurements by more, nearly always falling short, and sometimes had the wrong sign.", "The highest power factor is sought among the dopings of 10¹⁷ to 10²¹ per cm³ that give the coefficient the carriers' own sign, and leave the Fermi level within 0.5 eV of the gap.", "Doping only moves the Fermi level in the static crystal's bands, which is crude at 10²¹ per cm³. Phonon drag and polarons are left out, and whether the crystal can be so doped or so heated isn't calculated."], "caution": "Some of these results are doubtful; see the notes after them.", "structure": {"cell": {"a": 8.215, "b": 4.15, "c": 8.227, "beta": 90.09}, "sites": [["La", "4e", 0.2232, 0.2081, 0.3695], ["S", "4e", 0.1347, 0.7351, 0.1261], ["S", "4e", 0.4973, 0.65, 0.3954]], "relaxed_in": "r²SCAN", "starting_structure": "a calculated one from the Materials Project"}, "values": {"net_doping_per_cm3": [1e+18, 1e+19, 1e+20, 1e+21], "seebeck_coefficient_microvolt_per_K": {"300 K": [-391, -201, -62, null], "600 K": [-481, -286, -115, null], "900 K": [-457, -336, -155, null]}, "seebeck_coefficient_with_scattering_by_density_of_states_microvolt_per_K": {"300 K": [-346, -161, -39, null], "600 K": [-434, -240, -79, null], "900 K": [-469, -288, -112, null]}, "seebeck_coefficient_by_axis_microvolt_per_K": {"best conducting": {"300 K": [-391, -201, -62, null], "600 K": [-481, -286, -115, null], "900 K": [-423, -336, -156, null]}, "second": {"300 K": [-391, -202, -63, null], "600 K": [-482, -287, -116, null], "900 K": [-456, -338, -157, null]}, "third": {"300 K": [-391, -201, -62, null], "600 K": [-480, -285, -114, null], "900 K": [-521, -335, -151, null]}}, "conductivity_over_relaxation_time_1e18_per_ohm_m_s": {"300 K": [0.063, 0.63, 6.0, null], "600 K": [0.061, 0.61, 5.9, null], "900 K": [0.067, 0.59, 5.8, null]}, "conductivity_over_relaxation_time_by_axis_1e18_per_ohm_m_s": {"best conducting": {"300 K": [0.075, 0.74, 7.1, null], "600 K": [0.073, 0.72, 7.0, null], "900 K": [0.082, 0.7, 6.8, null]}, "second": {"300 K": [0.07, 0.7, 6.7, null], "600 K": [0.069, 0.68, 6.6, null], "900 K": [0.076, 0.67, 6.5, null]}, "third": {"300 K": [0.044, 0.44, 4.2, null], "600 K": [0.043, 0.43, 4.1, null], "900 K": [0.045, 0.41, 4.0, null]}}, "undoped_seebeck_coefficient_microvolt_per_K": {"600 K": -52, "900 K": -29}, "undoped_seebeck_coefficient_with_scattering_by_density_of_states_microvolt_per_K": {"600 K": -696, "900 K": -468}, "undoped_seebeck_coefficient_by_axis_microvolt_per_K": {"best conducting": {"600 K": null, "900 K": null}, "second": {"600 K": null, "900 K": null}, "third": {"600 K": null, "900 K": null}}, "undoped_conductivity_over_relaxation_time_1e18_per_ohm_m_s": {"600 K": 0.00083, "900 K": 0.03}, "undoped_conductivity_over_relaxation_time_by_axis_1e18_per_ohm_m_s": {"best conducting": {"600 K": 0.0012, "900 K": 0.043}, "second": {"600 K": 0.00093, "900 K": 0.033}, "third": {"600 K": 0.00035, "900 K": 0.012}}, "undoped_carriers_of_each_sign_per_cm3": {"600 K": 7700000000000000.0, "900 K": 2.8e+17}, "fermi_level_above_the_conduction_band_bottom_eV": {"300 K": [-0.05, 0.02, 0.17, null], "600 K": [-0.16, -0.03, 0.15, null], "900 K": [-0.28, -0.1, 0.13, null]}, "conductivity_mass_in_electron_masses": {"300 K": [0.45, 0.45, 0.47, null], "600 K": [0.46, 0.46, 0.48, null], "900 K": [0.47, 0.47, 0.49, null]}, "seebeck_mass_in_electron_masses": {"300 K": [0.45, 0.45, 0.46, null], "600 K": [0.45, 0.45, 0.46, null], "900 K": [0.46, 0.46, 0.46, null]}, "highest_power_factor_over_relaxation_time_1e10_W_per_m_K2_s": {"300 K": 2.9, "600 K": 7.9, "900 K": 14}, "doping_at_that_power_factor_per_cm3": {"300 K": 3e+19, "600 K": 7e+19, "900 K": 1e+20}, "seebeck_coefficient_at_that_power_factor_microvolt_per_K": {"300 K": -130, "600 K": -134, "900 K": -139}, "gap_of_these_bands_eV": 0.93}, "ground_state": {"method": "r²SCAN", "program": "dft", "energy_above_hull_meV_per_atom": 0, "magnetic_order": "none"}, "notes_on_the_results": {"notes": ["The undoped crystal's own electrons and holes change the coefficient by 10 μV/K or more up to 10¹⁸ per cm³ at 900 K, and the second set's often at heavier doping and lower temperature too. Those values hang on the gap, and on giving electrons and holes the same relaxation time. r²SCAN usually makes a gap too narrow. HSE06 gives these bands a gap of 1.33 eV.", "The bands have a gap of 0.93 eV, against a gap of 0.94 eV without spin–orbit coupling. r²SCAN puts empty f bands too low and filled ones too high, so these results would be unreliable if the narrow f bands of La lay near a band edge, which this calculation doesn't tell.", "Within 0.3 eV of their bottom, the conduction bands have minima at Γ (one valley).", "The sums count the calculated bands' states within 1.2 eV of the band edges, with BoltzTraP2's limit on the Fermi function's argument (fd._FD_XMAX) set to 60. For the second set, our script finds the mean squared velocity at each energy in bins of 0.005 meV, on up to eight randomly shifted k-meshes.", "BoltzTraP2 interpolated the bands from 1,205 k-points that symmetry leaves distinct, and misses further points near the edges by about 2 meV. The crystal's lattice planes lie up to 8.2 Å apart, so each k-point near a band edge was put on a line of 12 across the zone, at right angles to those planes. As a check, the sums were repeated with lines of half as many, and with a Fourier series that is smoother from one line to the next, each time with other random shifts. That changes the given tables of Seebeck coefficients and conductivities by 5% or less, with a coefficient's size taken as at least 86 μV/K and at most 500. Any that it changes by over 5%, or doesn't give, is null, as is an axis's coefficient wherever its conductivity is. So is any mass or power factor that rests on one, or itself changes by over 10%, or whose best doping isn't settled.", "The undoped values hang on the gap, and the coefficient above all on the assumption that electrons and holes have the same relaxation time. At 600 K they hold only for a perfect crystal, since a real one's defects can outnumber so few carriers. At 300 K so few carriers cross the gap that they aren't given.", "A Seebeck coefficient is also null where the Fermi level would lie over 0.5 eV beyond the gap, which wasn't calculated.", "The remaining notes are on the crystal's structure and ground state.", "At its size, the gap in r²SCAN is typically 20 to 40% too narrow, by our tests, and can be under half the real one."]}, "run_times": {"this_property": ["r²SCAN+SOC single point with band energies, 6 runs (12 atoms, 72 k-points): from 32 s (bands at 48 k-points) to 3.3 min (bands at 248 k-points) on 16 vCPUs, summing to 11 min.", "BoltzTraP2, band interpolation and Boltzmann transport, 3 runs (12 atoms, 6 bands): from 8 s to 11 s (both of those: 1,205 irreducible k-points) on 4 vCPUs (Intel Xeon), summing to 28 s.", "BoltzTraP2, band interpolation and search for valleys (12 atoms, 6 bands, 466 irreducible k-points): 3 s on 4 vCPUs (Intel Xeon).", "Together these used 3.0 vCPU-hours."]}}